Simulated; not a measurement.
{"material": "Hf0.5Zr0.5O2 with Ce on 6.25% of the cation sites, as a (111) film at -1% biaxial strain", "series": ["Hf0.5Zr0.5O2 with 2 X on cation sites, in a cell of 32 formula units, as a (111) film at -1% strain: the element X changes", "Hf0.5Zr0.5O2 with 2 Ce on cation sites, in a cell of 32 formula units, as a (111) film: the strain changes", "Fluorite oxides with 2 Ce on cation sites, in a cell of 32 formula units, as a (111) film at -1% strain: the host changes"], "method": "Plane-wave PAW DFT in our DFT code, with static nuclei, in a neutral periodic cell of 32 formula units, Hf15Zr15Ce2O64. Structures were searched with the learned potential PET-MAD, which also proposed the steps, and relaxed on r²SCAN+rVV10's forces at the k-point (¼, ¼, ¼). Values in r²SCAN, PBEsol and LDA are each relaxed again in that functional, on its own lattice, and HSE06's are single points on the r²SCAN+rVV10 structures. Energies, gaps and charges are taken on four k-points that include Γ, after a search for lower electronic states, which also tries spin in the main method, and in the others if the gap is narrow. A gap is between the last filled and the first empty level there, a defect's included. The smooth cutoff is centred at 570 eV, or 510 eV in HSE06. The film is a bulk cell with no surfaces, whose plane is held at this strain from the same composition's stress-free polar phase (positive is tensile). It can stretch and shear out of that plane. The polar phase's long axis is a, its polar and spacer layers alternate along b, and its polar axis is c. Space groups are those of the pure oxides. The starting state was tested for a plateau by relaxing its atoms further, towards 0.001 eV/Å, and then its cell if they moved, and any fall of over 0.5 meV per formula unit was kept. The reversed states and any minimum on a route weren't tested so. The cations are in one fixed quasi-random arrangement. Coordinations are Hoppe's effective ones, with their weighted bond lengths. The dopants' and vacancies' sites aren't searched again in the reversed state, so it can differ in energy. Uniform reversal is a climbing elastic band on which the rows of anions along c are held in step, as is the ions' net shift along a and b. The atoms are otherwise free. A barrier is its top over the starting state. That top wasn't tested for a second unstable direction, so a lower way may lie beside it. The polarisation is half the charge that a reversal moves along c, by Berry phases. Those phases, and the images' and the reversed state's energies, are at (¼, ¼, ¼). The steepest slope is the field along c at which the band's own path would run downhill throughout. Nothing is relaxed in a field, so it only estimates the intrinsic coercive field. Real films switch by nuclei and moving walls, at lower fields. The free path holds no atoms, and its barrier depends on the cell's size. It was searched with PET-MAD, on which its way between the saddles rests. The other methods have only the saddle that is highest in the main one.", "known_errors": ["The checks against measurements give mean differences, for r²SCAN+rVV10 unless another method is named. Our marks were set beforehand. A value's is in brackets, and changes between compositions or stresses have to be within 50% of their size, with 80% going the right way.", "The polarisation by the tetragonal route, against spontaneous ones inferred from Y-doped HfO2 films: 12% off on 3 values (mark 20%). This met our marks.", "That polarisation, against √3 times the remanent one of (111) HfO2 films with Ce, Y or Zr: 2.1 times as large on 5 values (mark 20%); the changes are 46% off; 2 of 2 go the right way. This missed our marks. A remanent value counts only the part of a film that is polar and switches.", "The steepest slope of a uniform reversal's energy against its polarisation, on the route where it's least, against the coercive fields along c of (111) HfO2 films with Ce, Y or Zr: 7.7 times as large on 5 values (mark 50%). This missed our marks. Films switch by nuclei and moving walls.", "Barriers have no measured values. Other dopants weren't checked, nor the effects of vacancies or strain.", "VASP's r²SCAN+rVV10 differs by 4% on 22 barriers (of 74 meV per formula unit on average).", "In undoped crystals, on 24 barriers (of 106 meV per formula unit on average), the differences from the RPA are 5% for r²SCAN+rVV10, 7% for r²SCAN, 5% for PBEsol, 9% for LDA and 12% for HSE06.", "The free path is searched twice, the second time harder, and the lower sound one is kept. ", "Our DFT code warns that the Berry phases' mesh is coarse, but 2×2×4 k-points changed 15 polarisations by 0.3% at most.", "Another quasi-random arrangement of the dopants changed 48 uniform barriers by 11% on average, and 37 meV per formula unit at most."], "doubts": ["Some of these results are doubtful; see the notes after them."], "starting_state": {"r²SCAN+rVV10": {"a_b_c_A": [5.241, 5.054, 5.08], "angles_deg": [89.1, 89.3, 89.3], "volume_per_cation_site_A3": 33.63, "by_element": {"Ce": {"coordination": 6.7, "bond_A": 2.258, "bader_charge_e": 2.41}, "Hf": {"coordination": 6.8, "bond_A": 2.129, "bader_charge_e": 2.73}, "Zr": {"coordination": 6.8, "bond_A": 2.141, "bader_charge_e": 2.69}, "O": {"coordination": 3.4, "bond_A": 2.139, "bader_charge_e": -1.34}}, "mean_anion_shifts_from_fluorite_A": {"tetragonal_along_a": 0.346, "polar_along_c": 0.284, "antipolar_along_c": 0.281}, "mean_stress_in_the_plane_GPa": -3.7}, "gap_eV": {"r²SCAN+rVV10": 2.42, "HSE06": 4.04}}, "uniform_reversal": {"by the tetragonal structure": {"motion": "The threefold oxygens go back through their fluorite sites, and the same layers end polar.", "barrier_meV_per_formula_unit": {"r²SCAN+rVV10": 54.1, "r²SCAN": 52.5, "PBEsol": 49.7, "LDA": 47.8, "HSE06": 49.7}, "polarisation_uC_per_cm2": {"r²SCAN+rVV10": 53.7, "r²SCAN": 51.6, "PBEsol": 53.8, "LDA": 55.7}, "steepest_slope_as_a_field_there_and_back_MV_per_cm": {"r²SCAN+rVV10": [11.2, 12.0], "r²SCAN": [10.7, 11.5], "PBEsol": [10.5, 11.2], "LDA": [10.6, 11.6]}, "reversed_state's_energy_meV_per_formula_unit": {"r²SCAN+rVV10": 6.0, "r²SCAN": 6.2, "PBEsol": 5.9, "LDA": 6.1}, "r²SCAN+rVV10": {"tetragonal_minimum": "yes", "polarisation_normal_to_the_film_uC_per_cm2": 31.7, "anions'_mean_travel_against_the_cations_A": 0.576, "effective_charge_of_an_anion_over_that_travel_e": -1.96, "images": {"charge_switched_uC_per_cm2": [0.0, 7.0, 14.1, 21.8, 31.7, 40.6, 52.8, 66.3, 77.1, 85.2, 92.8, 100.1, 107.4], "energy_meV_per_formula_unit": [0.0, 6.8, 22.2, 38.5, 46.3, 43.0, 38.4, 46.6, 54.1, 47.6, 31.1, 13.8, 6.0], "largest_force_left_eV_per_A": 0.03}}, "top": {"r²SCAN+rVV10": {"a_b_c_A": [5.236, 5.07, 5.085], "angles_deg": [88.9, 89.3, 89.2], "volume_per_cation_site_A3": 33.74, "by_element": {"Ce": {"coordination": 7.2, "bond_A": 2.276, "bader_charge_e": 2.42}, "Hf": {"coordination": 6.3, "bond_A": 2.119, "bader_charge_e": 2.73}, "Zr": {"coordination": 6.4, "bond_A": 2.136, "bader_charge_e": 2.69}, "O": {"coordination": 3.2, "bond_A": 2.135, "bader_charge_e": -1.35}}, "mean_anion_shifts_from_fluorite_A": {"tetragonal_along_a": 0.29, "polar_along_c": -0.12, "antipolar_along_c": -0.085}, "mean_stress_in_the_plane_GPa": -3.4}, "gap_eV": {"r²SCAN+rVV10": 2.65, "HSE06": 4.22}}}, "with the layers changing roles": {"motion": "The spacer layers turn polar as the polar ones turn into spacers. Halfway is the Pbcn structure, or the tetragonal one where the antipolar shift vanishes.", "barrier_meV_per_formula_unit": null, "polarisation_uC_per_cm2": {"r²SCAN+rVV10": 52.9, "r²SCAN": 50.8, "PBEsol": 53.0, "LDA": 54.9}, "reversed_state's_energy_meV_per_formula_unit": {"r²SCAN+rVV10": -0.7, "r²SCAN": -0.7, "PBEsol": -0.6, "LDA": -0.7}, "no_field": "The r²SCAN+rVV10 band left this route.", "antipolar_shift_near_halfway_A": {"r²SCAN+rVV10": 0.01, "r²SCAN": 0.01, "PBEsol": 0.01, "LDA": 0.01}, "r²SCAN+rVV10": {"polarisation_normal_to_the_film_uC_per_cm2": 31.2, "anions'_mean_travel_against_the_cations_A": 0.568, "effective_charge_of_an_anion_over_that_travel_e": -1.96, "images": {"charge_switched_uC_per_cm2": [0.0, 8.4, 15.9, 23.7, 31.9, 50.2, 73.2, 65.0, 57.1, 73.3, 87.3, 97.6, 105.8], "energy_meV_per_formula_unit": [0.0, 9.7, 27.6, 42.4, 47.5, 40.1, 46.5, 43.8, 41.1, 46.5, 31.8, 8.2, -0.7], "largest_force_left_eV_per_A": 0.08}}, "top": {"r²SCAN+rVV10": {"a_b_c_A": [5.236, 5.08, 5.091], "angles_deg": [88.7, 89.2, 89.1], "volume_per_cation_site_A3": 33.84, "by_element": {"Ce": {"coordination": 7.3, "bond_A": 2.281, "bader_charge_e": 2.42}, "Hf": {"coordination": 6.3, "bond_A": 2.123, "bader_charge_e": 2.73}, "Zr": {"coordination": 6.4, "bond_A": 2.138, "bader_charge_e": 2.69}, "O": {"coordination": 3.2, "bond_A": 2.138, "bader_charge_e": -1.35}}, "mean_anion_shifts_from_fluorite_A": {"tetragonal_along_a": 0.289, "polar_along_c": 0.105, "antipolar_along_c": 0.079}, "mean_stress_in_the_plane_GPa": -2.0}, "gap_eV": {"r²SCAN+rVV10": 2.64, "HSE06": 4.19}}}, "across the cation planes": {"motion": "The threefold oxygens go on through a plane of cations, by the Pbcm structure. That moves charge the opposite way to the other two routes.", "barrier_meV_per_formula_unit": {"r²SCAN+rVV10": 141.5, "r²SCAN": 154.4, "PBEsol": 144.3, "LDA": 139.3, "HSE06": 171.8}, "polarisation_uC_per_cm2": {"r²SCAN+rVV10": 67.3, "r²SCAN": 68.8, "PBEsol": 67.6, "LDA": 67.6}, "steepest_slope_as_a_field_there_and_back_MV_per_cm": {"r²SCAN+rVV10": [15.2, 15.1], "r²SCAN": [16.1, 16.0], "PBEsol": [16.9, 16.8], "LDA": [18.1, 17.4]}, "reversed_state's_energy_meV_per_formula_unit": {"r²SCAN+rVV10": 2.9, "r²SCAN": 3.1, "PBEsol": 3.0, "LDA": 3.2}, "r²SCAN+rVV10": {"polarisation_normal_to_the_film_uC_per_cm2": 39.7, "anions'_mean_travel_against_the_cations_A": 0.694, "effective_charge_of_an_anion_over_that_travel_e": -2.04, "images": {"charge_switched_uC_per_cm2": [0.0, 7.6, 18.0, 31.9, 48.6, 67.8, 86.0, 102.2, 116.1, 126.9, 134.7], "energy_meV_per_formula_unit": [0.0, 7.9, 34.3, 78.2, 122.8, 141.3, 124.7, 83.6, 39.8, 11.5, 2.9], "largest_force_left_eV_per_A": 0.05}}, "top": {"r²SCAN+rVV10": {"a_b_c_A": [5.271, 5.005, 5.011], "angles_deg": [90.5, 89.7, 89.5], "volume_per_cation_site_A3": 33.05, "by_element": {"Ce": {"coordination": 6.5, "bond_A": 2.263, "bader_charge_e": 2.4}, "Hf": {"coordination": 6.2, "bond_A": 2.113, "bader_charge_e": 2.72}, "Zr": {"coordination": 6.2, "bond_A": 2.129, "bader_charge_e": 2.67}, "O": {"coordination": 3.1, "bond_A": 2.114, "bader_charge_e": -1.34}}, "mean_anion_shifts_from_fluorite_A": {"tetragonal_along_a": 0.376, "polar_along_c": 0.625, "antipolar_along_c": 0.625}, "mean_stress_in_the_plane_GPa": -1.6}, "gap_eV": {"r²SCAN+rVV10": 2.4, "HSE06": 4.01}}}}, "lowest_free_path_found": {"search": "PET-MAD relaxed 14 paths, towards 3 reversed states. The one that was kept, by its r²SCAN+rVV10 top, began as the route with the layers changing roles, taken as a moving front. It has 2 high summits in PET-MAD, of which r²SCAN+rVV10 refined 1.", "barrier_meV_per_formula_unit": {"r²SCAN+rVV10": 41.8, "r²SCAN": 41.5, "PBEsol": 37.8, "LDA": 32.4, "HSE06": 39.8}, "r²SCAN+rVV10": {"barrier_eV_per_cell": 1.34, "barrier_over_the_lowest_uniform_one": 0.77, "rows_of_oxygen_at_the_top": {"under a fifth of the way": 4, "on their way": 4, "over four fifths of the way": 8}}, "top": {"r²SCAN+rVV10": {"a_b_c_A": [5.212, 5.09, 5.106], "angles_deg": [88.4, 89.3, 89.3], "volume_per_cation_site_A3": 33.84, "by_element": {"Ce": {"coordination": 7.5, "bond_A": 2.292, "bader_charge_e": 2.42}, "Hf": {"coordination": 6.4, "bond_A": 2.126, "bader_charge_e": 2.73}, "Zr": {"coordination": 6.5, "bond_A": 2.144, "bader_charge_e": 2.69}, "O": {"coordination": 3.3, "bond_A": 2.143, "bader_charge_e": -1.35}}, "mean_anion_shifts_from_fluorite_A": {"tetragonal_along_a": 0.283, "polar_along_c": -0.107, "antipolar_along_c": 0.069}, "mean_stress_in_the_plane_GPa": -1.2}, "gap_eV": {"r²SCAN+rVV10": 2.6, "HSE06": 4.14}}}, "changes": {"from": "Hf0.5Zr0.5O2 with Ce on 6.25% of the cation sites, as a (111) film at 0% biaxial strain", "the barrier to uniform reversal by the tetragonal structure, in meV per formula unit": {"r²SCAN+rVV10": 2.0, "r²SCAN": 1.2, "PBEsol": 1.6, "LDA": 2.8, "HSE06": -0.1, "methods_agree_on_the_sign": "too close to tell"}, "the barrier to uniform reversal across the cation planes, in meV per formula unit": {"r²SCAN+rVV10": -7.9, "r²SCAN": -7.0, "PBEsol": -8.5, "LDA": -12.6, "HSE06": -7.8, "methods_agree_on_the_sign": "yes"}, "the barrier on the lowest free path found, in meV per formula unit": {"r²SCAN+rVV10": -6.3, "r²SCAN": -7.1, "PBEsol": -6.5, "LDA": -6.9, "HSE06": -7.3, "methods_agree_on_the_sign": "yes"}, "the polarisation that reverses by the tetragonal structure, in μC/cm²": {"r²SCAN+rVV10": 2.2, "r²SCAN": 2.2, "PBEsol": 2.0, "LDA": 2.0, "methods_agree_on_the_sign": "yes"}, "the polarisation that reverses across the cation planes, in μC/cm²": {"r²SCAN+rVV10": -1.2, "r²SCAN": -1.2, "PBEsol": -1.0, "LDA": -0.9, "methods_agree_on_the_sign": "yes"}}, "r²SCAN+rVV10_structure_at_the_top_by_the_tetragonal_structure": {"cell_A": [[10.471, 0.109, 0.089], [0.036, 10.141, 0.089], [0.036, 0.109, 10.169]], "fractional_positions": {"Ce": "0.9969 0.0022 0.0208; 0.2539 0.5015 0.2735", "Hf": "0.9908 0.0037 0.5252; 0.0018 0.2515 0.7716; 0.9915 0.5014 0.5256; 0.0038 0.7470 0.2765; 0.2460 0.2483 0.5302; 0.2420 0.7490 0.5299; 0.5077 0.2443 0.2763; 0.5089 0.2466 0.7764; 0.4968 0.5015 0.0238; 0.4911 0.5051 0.5289; 0.5073 0.7441 0.2795; 0.7549 0.0061 0.7777; 0.7429 0.2487 0.0316; 0.7433 0.2489 0.5288; 0.7405 0.7481 0.0282", "Zr": "0.0056 0.2471 0.2769; 0.9947 0.5055 0.0237; 0.0027 0.7452 0.7720; 0.2551 0.0026 0.2774; 0.2580 0.0094 0.7766; 0.2477 0.2508 0.0229; 0.2568 0.5065 0.7777; 0.2480 0.7549 0.0240; 0.4957 0.0013 0.0269; 0.4905 0.0028 0.5245; 0.5040 0.7481 0.7771; 0.7571 0.0042 0.2805; 0.7576 0.5026 0.2772; 0.7565 0.5049 0.7793; 0.7432 0.7478 0.5274", "O": "0.1494 0.1272 0.1480; 0.1004 0.1105 0.3929; 0.1453 0.1150 0.6416; 0.1130 0.1315 0.8886; 0.0946 0.3712 0.1387; 0.1523 0.3555 0.3911; 0.0901 0.3642 0.6344; 0.1586 0.3732 0.8883; 0.1404 0.6274 0.1402; 0.0996 0.6204 0.4014; 0.1445 0.6165 0.6462; 0.1042 0.6240 0.8946; 0.0996 0.8678 0.1461; 0.1634 0.8597 0.3846; 0.0857 0.8613 0.6301; 0.1538 0.8725 0.8855; 0.3999 0.1323 0.1509; 0.3509 0.1341 0.4006; 0.3965 0.1357 0.6509; 0.3586 0.1342 0.8987; 0.3508 0.3850 0.1213; 0.4158 0.3840 0.3851; 0.3365 0.3922 0.6271; 0.4142 0.3907 0.8748; 0.4010 0.6363 0.1459; 0.3606 0.6404 0.4055; 0.3954 0.6340 0.6522; 0.3540 0.6318 0.9007; 0.3398 0.8926 0.1275; 0.4139 0.8928 0.3755; 0.3355 0.8901 0.6298; 0.4051 0.8867 0.8823; 0.6455 0.1142 0.1472; 0.6039 0.1142 0.3973; 0.6453 0.1181 0.6477; 0.6066 0.1195 0.8977; 0.5928 0.3611 0.1334; 0.6644 0.3555 0.3786; 0.5894 0.3625 0.6314; 0.6600 0.3650 0.8855; 0.6463 0.6146 0.1462; 0.6051 0.6111 0.3970; 0.6439 0.6161 0.6473; 0.6049 0.6202 0.8981; 0.5882 0.8583 0.1325; 0.6597 0.8579 0.3801; 0.5860 0.8624 0.6320; 0.6552 0.8676 0.8854; 0.8885 0.1397 0.1538; 0.8522 0.1318 0.4036; 0.8969 0.1337 0.6496; 0.8515 0.1397 0.8946; 0.8410 0.3909 0.1261; 0.9108 0.3896 0.3811; 0.8391 0.3872 0.6307; 0.9130 0.3932 0.8764; 0.8965 0.6339 0.1505; 0.8529 0.6325 0.3997; 0.8949 0.6316 0.6489; 0.8516 0.6339 0.9009; 0.8373 0.8830 0.1338; 0.9123 0.8895 0.3793; 0.8326 0.8937 0.6242; 0.9003 0.8861 0.8697"}}, "notes_on_the_results": {"doubts": ["In r²SCAN+rVV10 the band with the layers changing roles doubles back, so its top (47.4 meV per formula unit) isn't counted as this route's barrier, and nor are the other methods'."]}, "run_times": ["tighter r²SCAN+rVV10 relaxations of the phases in our DFT code, 6 runs (96 atoms): 56 to 163 s each on 8 vCPUs (AMD EPYC, Intel Xeon).", "one route's r²SCAN+rVV10 relaxations and elastic bands in our DFT code, with starts and steps from PET-MAD, 4 runs (96 atoms): 770 to 1,678 s each on 8 vCPUs (AMD EPYC, Intel Xeon).", "a search for paths with PET-MAD, and its r²SCAN+rVV10 saddles in our DFT code, 2 runs (96 atoms): 1,057 to 1,445 s each on 16 vCPUs (AMD EPYC, Intel Xeon).", "r²SCAN+rVV10 single points in our DFT code, with a search for lower electronic states and Bader charges (96 atoms): 1,884 s on 8 vCPUs (AMD EPYC).", "the phases, bands and saddle relaxed again in r²SCAN, in our DFT code, with steps from PET-MAD (96 atoms): 4,075 s on 8 vCPUs (Intel Xeon).", "tighter r²SCAN relaxations of the phases in our DFT code (96 atoms): 369 s on 8 vCPUs (AMD EPYC).", "r²SCAN single points in our DFT code, with a search for lower electronic states (96 atoms): 2,478 s on 8 vCPUs (Intel Xeon).", "the phases, bands and saddle relaxed again in PBEsol, in our DFT code, with steps from PET-MAD (96 atoms): 2,304 s on 8 vCPUs (Intel Xeon).", "tighter PBEsol relaxations of the phases in our DFT code (96 atoms): 684 s on 8 vCPUs (Intel Xeon).", "PBEsol single points in our DFT code, with a search for lower electronic states (96 atoms): 726 s on 8 vCPUs (Intel Xeon).", "the phases, bands and saddle relaxed again in LDA, in our DFT code, with steps from PET-MAD (96 atoms): 2,767 s on 8 vCPUs (Intel Xeon).", "tighter LDA relaxations of the phases in our DFT code (96 atoms): 163 s on 8 vCPUs (AMD EPYC).", "LDA single points in our DFT code, with a search for lower electronic states (96 atoms): 744 s on 8 vCPUs (Intel Xeon).", "HSE06 single points in our DFT code, with a search for lower electronic states (96 atoms): 10,356 s on 16 vCPUs (Intel Xeon).", "r²SCAN+rVV10 single points in our DFT code, with a search for lower electronic states and Berry phases (96 atoms): 2,405 s on 8 vCPUs (AMD EPYC).", "r²SCAN single points in our DFT code, with a search for lower electronic states and Berry phases (96 atoms): 2,613 s on 8 vCPUs (AMD EPYC).", "PBEsol single points in our DFT code, with a search for lower electronic states and Berry phases (96 atoms): 1,781 s on 8 vCPUs (AMD EPYC).", "LDA single points in our DFT code, with a search for lower electronic states and Berry phases (96 atoms): 1,263 s on 8 vCPUs (AMD EPYC)."]}